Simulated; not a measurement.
{"formula": "BaTi4Te8", "space_group": "R-3m", "property": "magnetocrystalline anisotropy and orbital moments", "method": {"name": "r²SCAN with spin–orbit coupling, in the projected form, by second variation, summed by tetrahedra, without the spins' canting", "program": "dft", "known_error": "On 20 ferromagnetic metals in our tests, given their measured structures and orders, it had the measured easy direction for 16 and the anisotropy constant within a factor of two for 10, but another order can reverse its sign. r²SCAN has no unique form for spins that can tilt. On 60 random magnets with small cells, in the DFT code but with smearing, older PAW data and coarser k-meshes, the spin–orbit part in its multicollinear form, which we trust less, differed from the projected form's by a median of 21%, and had the other sign for 6."}, "notes": ["The anisotropy is for 0 K, and includes the dipolar energy. We haven't tested the orbital moments against measurements.", "An element's sites are numbered as they come in the structure.", "The remaining notes are on the crystal's structure and ground state.", "r²SCAN+rVV10 can give a metal moments that are too large, or that the real one lacks, and can choose the wrong order."], "caution": "The crystal's structure or ground state is in some doubt; see the notes after the results.", "values": {"anisotropy_constant_MJ_per_m3": -1.95, "anisotropy_energy_meV_per_magnetic_atom": -1.3, "easy_plane_at_right_angles_to": "c", "direction_is_clear_of_the_k_point_error": true, "spin_magnetisation_T": 0.06, "orbital_moments_μB": {"spins along c": {"Ti1": -0.006, "Ti2": -0.005, "Te1": 0.003, "Te2": 0.004}, "spins along a": {"Ti1": -0.014, "Ti2": -0.01, "Te1": 0.01, "Te2": 0.008}}}, "structure": {"cell": {"a": 7.744, "c": 25.075}, "sites": [["Ba", "3a", 0, 0, 0], ["Ti", "3b", 0, 0, 0.5], ["Ti", "9d", 0.5, 0, 0.5], ["Te", "6c", 0, 0, 0.2334], ["Te", "18h", 0.1636, 0.8364, 0.5663]], "relaxed_in": "r²SCAN+rVV10", "starting_structure": "a calculated one from the Alexandria database"}, "ground_state": {"method": "r²SCAN+rVV10", "program": "dft", "energy_above_hull_meV_per_atom": 59, "magnetic_order": "ferromagnetic", "kind_of_order_is_decided_in_this_method": false}, "notes_on_the_results": {"notes": ["Spin–orbit coupling is added to the collinear state by second variation. In r²SCAN the spin moments within atomic spheres are Ti1 0.64, Ti2 0.53, Te1 −0.07, Te2 −0.05 μB.", "The spins lie in the plane at right angles to c. Along c they cost 1.32 meV per magnetic atom more, so K = −1.95 MJ/m³, to within about 0.19 from the k-points and how they are summed.", "In meV per magnetic atom, the energy along a less that along c is made of −1.06 from spin–orbit coupling in second variation with smearing, −0.26 from removing the smearing and +0.00 from the dipolar fields between the atoms (without a sample's shape). Half the change in each element's spin–orbit energy is Ba +0.00, Ti −0.02, Te −0.92. That splits what two elements cause together equally between them, and would add up to the first part if second order were exact.", "Orbital moments are means over a site's atoms, projected on orthogonalised (Löwdin) atomic orbitals, in second variation, and positive where parallel to the atom's spin.", "The anisotropy field 2|K|/M would be 86.1 T, but no field, magnetic hardness or energy product is given as a value where μ₀M is under 0.2 T.", "The dipolar part is summed over the spin density of the run without spin–orbit coupling. It leaves out each atom's field on itself, taking an atom to be all the points that lie nearest to it.", "In its projected form, r²SCAN sees the spin density only along the direction that is being tested, so a tilt of the spins away from that direction has no exchange field. Symmetry lets the spins cant when they lie along some of these directions. The projected form leaves out the energy of that canting, which can exceed the whole anisotropy, and reverse its sign.", "The finest k-mesh has 2,916 points. The directions' energies are summed on it by tetrahedra, which have no smearing but converge more slowly with the k-mesh. The density, the spin and orbital moments and the elements' shares have a Gaussian smearing of 0.1 eV. The PAW data and the cutoff, of 396 eV, are the defaults of the DFT code.", "The remaining notes are on the crystal's structure and ground state.", "The magnetic order is undecided, since the lowest states are too close to rank with confidence."]}, "run_times": {"this_property": ["r²SCAN single point (13 atoms, 108 k-points, spin-polarised): 32 s on 4 vCPUs (Intel Xeon).", "NumPy and SciPy, dipolar sum over the spin density: 15 s on 4 vCPUs (Intel Xeon).", "r²SCAN single point with force-theorem magnetic anisotropy, continued from the converged state, 2 runs (13 atoms, 108 k-points, spin-polarised): 4.2 min (864-point k-mesh for the non-self-consistent bands) and 7.4 min (2,916-point k-mesh for the non-self-consistent bands) on 4 vCPUs (Intel Xeon).", "Together these used 50 vCPU-minutes."]}}